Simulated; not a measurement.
{"formula": "C7H2Ag2O6", "space_group": "C2/c", "property": "orbital make-up of the electronic states", "method": {"name": "r²SCAN+rVV10, with Löwdin's projections of the states", "program": "our DFT code", "known_error": "In our tests on 61 crystals, our DFT code and VASP agreed within 0.05 eV on a centre and 1 point on a share nine times in ten, but another choice of orbitals often changes a share by 10 to 60% of itself, and typically moves a centre by 0.1 eV, or by 0.3 for an early metal's d and 0.7 for a metal's p."}, "notes": ["Our DFT code projects the states on free atoms' orbitals, made orthogonal by Löwdin's method, and our own script averages over energy, so counts and shares are approximate.", "A shell's centre is the mean energy of the middle 80% of its filled states, over all its element's atoms, and its marks are the means around their 10% and 90% points. Its count includes its share of the bonds, so a formally empty shell has one too.", "What a shell has below the lowest energy that is counted, as in the 2s bands of N, O and F, is left out, so its count can be short.", "Energies are from the valence-band top, and states are counted down to −12 eV. A shell may have gaps between its marks, so its centre is a mean and needn't be a level. Weight in a distant band can pull a mark far out, and the centre too.", "The shares of the highest filled and the lowest empty state are means over any states that are degenerate with them. Those within 0.3 eV can differ, since a flatter band nearby can outweigh that state.", "The rest of the states lies in shells that aren't named, such as most elements' outer s, or in no orbital, as between the atoms. Most metals' empty p shells aren't projected on, so their neighbours' counts and shares take in part of that weight.", "The remaining notes are on the crystal's structure and ground state.", "r²SCAN+rVV10 puts Cu's and Ag's filled d levels too high, so such a compound's gap is typically 0.8 to 1.5 eV too narrow, and can close."], "values": {"filled_shells": {"Ag 4d": {"electrons_per_atom": 9.9, "centre_eV": -1.82, "lower_mark_eV": -3.3, "upper_mark_eV": -0.7}, "H 1s": {"electrons_per_atom": 0.6, "centre_eV": -6.67, "lower_mark_eV": -8.7, "upper_mark_eV": -4.8}, "C 2p": {"electrons_per_atom": 2.1, "centre_eV": -6.0, "lower_mark_eV": -9.4, "upper_mark_eV": -2.1}, "O 2p": {"electrons_per_atom": 4.5, "centre_eV": -4.46, "lower_mark_eV": -8.2, "upper_mark_eV": -1.2}}, "shares_within_0.3_eV_of_the_valence_band_top_percent": {"Ag 4d": 53, "O 2p": 39, "C 2p": 5, "the rest": 3}, "shares_within_0.3_eV_of_the_conduction_band_bottom_percent": {"C 2p": 58, "O 2p": 36, "Ag 4d": 1, "the rest": 5}, "shares_of_the_highest_filled_state_percent": {"Ag 4d": 48, "O 2p": 43, "C 2p": 6, "the rest": 3}, "shares_of_the_lowest_empty_state_percent": {"C 2p": 60, "O 2p": 35, "the rest": 4}}, "structure": {"cell": {"a": 3.918, "b": 16.32, "c": 11.227, "beta": 97.4}, "sites": [["Ag", "8f", 0.1927, 0.2039, 0.3825], ["H", "8f", 0.2626, 0.4719, 0.5897], ["C", "4e", 0, 0.5452, 0.25], ["C", "8f", 0.1426, 0.4154, 0.1653], ["C", "8f", 0.1425, 0.4982, 0.1598], ["C", "8f", 0.18, 0.1424, 0.9112], ["O", "4e", 0, 0.3744, 0.25], ["O", "4e", 0, 0.6225, 0.25], ["O", "8f", 0.0453, 0.1116, 0.9959], ["O", "8f", 0.1707, 0.2163, 0.8783]], "relaxed_in": "r²SCAN+rVV10", "starting_structure": "a measured one from the Crystallography Open Database"}, "ground_state": {"method": "r²SCAN+rVV10", "program": "our DFT code", "energy_above_hull_meV_per_atom": 276, "magnetic_order": "none"}, "notes_on_the_results": {"notes": ["The remaining notes are on the crystal's structure and ground state.", "Its volume ends 6% smaller and its cell's c ends 6% shorter than in the measured structure from which it began."]}, "run_times": {"this_property": ["Our DFT code, r²SCAN+rVV10 single point with density of states (34 atoms, 147 k-points, 1,125-point k-mesh for the density of states): 1.8 min on 16 vCPUs (AMD EPYC)."]}}